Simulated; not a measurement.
{"material": "amorphous Sn₈₀In₁₂Si₈ oxide", "nominal_atomic_percent": {"In": 4.08, "O": 65.99, "Si": 2.72, "Sn": 27.21}, "how_its_cells_were_made": "The learned potential PET-MAD-S 1.6 cooled 6 melts of about 100 atoms (starting temperature 3400 to 3900 K) at 74 to 86 K/ps, with its pressure corrected to DFT's, to 45% of their starting temperature, and then to 300 K in a few ps. VASP, in r²SCAN+rVV10 without spin, then relaxed each glass's atoms and volume at 0 K. Springs kept the hot anions from pairing. So fast a quench leaves more disorder than a real glass has, and the composition may really crystallise or unmix.", "cells": 6, "density": {"method": "The volume that VASP's r²SCAN+rVV10 gave after the learned potential's quench.", "known_error": "It was 4% from the measured density (root mean square) in 45 oxide glasses and dense films.", "g_per_cm3": 6.25}, "thermal_conductivity": {"method": "Calculated by the harmonic theory of Allen and Feldman, in r²SCAN+rVV10 without spin, by our plane-wave PAW DFT code. That relaxed each cell's atoms again at its volume, to 0.003 eV/Å, and found its force constants by perturbation theory, at 500 eV and Γ. They were interpolated to 4×4×4 wavevectors, with the long-ranged forces of the Born charges. A mode's diffusivity sums its couplings to the others by the heat flux, and we gave that sum's delta function a Gaussian's standard deviation of 1.1 to 1.2 meV, which is four spacings of the lower half of the modes. The modes have Bose–Einstein statistics, and the structure is frozen at every temperature. Anharmonicity, the long free paths of sound waves, any electrons' heat and a film's interfaces are left out.", "known_error": "It usually reads low, and it failed its check on films. For about 55 bulk oxide glasses at room temperature, it gave a median 0.8 of the measured value, and 0.65 to 1.1 for eight in ten. About a quarter of those were measured as diffusivities, which we multiplied by our own heat capacities. For 19 oxide and nitride films the median was 0.8 too, but that range was 0.5 to 1.6, and it predicted the changes between one laboratory's films no better than assuming none. In–Zn and In–Ga–Zn oxides read 0.45 to 0.75, and no oxide of Hf or Zr could be checked. Other temperatures are nearly unchecked, and the cold values can be much lower still, as Si₃N₄'s was at 100 K.", "numerical_tests": "In tests on three to fourteen oxide cells each, other k-points, a higher cutoff or HSE06 moved the value at 300 K by under 2%. Twice the atoms moved Al₂O₃'s by 2%, and SiO₂'s by −1 ± 8%. VASP's force constants, with our own sum, agreed within 3% in two cells.", "cautions": ["Some of these results are doubtful; see the notes after them."], "at_300_k_w_per_m_k": 0.764, "its_standard_error_over_the_cells": 0.02, "by_cell_at_300_k_w_per_m_k": {"1": 0.751, "2": 0.701, "3": 0.783, "4": 0.799, "5": 0.751, "6": 0.8}, "thermal_diffusivity_at_300_k_mm2_per_s": 0.318, "by_temperature_w_per_m_k": {"100 K": 0.417, "150 K": 0.555, "200 K": 0.65, "250 K": 0.717, "300 K": 0.764, "400 K": 0.822, "500 K": 0.854, "600 K": 0.873}, "notes_on_the_results": {"cautions": ["In cell 5, the Bragg reflections are near or over our limit for a glass, so there may be some crystalline order."]}}, "minimum_thermal_conductivity": {"method": "Cahill and Pohl's formula, for comparison, with the speeds of sound from Voigt's averages of VASP's r²SCAN+rVV10 elastic constants. For those a learned potential proposed how the ions follow a strain.", "known_error": "For about 75 oxides and nitrides, the value at 300 K was a median 1.0 times the measured one, and 0.7 to 1.6 for eight in ten. Such cells' Young's moduli average about a fifth under the measured ones, so the speeds are probably a tenth low.", "longitudinal_and_transverse_speeds_km_per_s": [5.21, 2.65], "at_300_k_w_per_m_k": 0.95, "at_high_temperature_w_per_m_k": 1.1}, "thermodynamics": {"method": "Our harmonic sums over the same r²SCAN+rVV10 modes of our DFT code, at constant volume.", "known_error": "They weren't checked against measurements. They leave out anharmonicity, expansion, the glass transition and the configurational entropy.", "heat_capacity_j_per_g_k": {"100 K": 0.159, "150 K": 0.238, "200 K": 0.301, "250 K": 0.348, "300 K": 0.384, "400 K": 0.43, "500 K": 0.457, "600 K": 0.473}, "vibrational_entropy_at_300_k_j_per_k_and_mole_of_atoms": 19.4, "zero_point_energy_mev_per_atom": 71.0}, "vibrations": {"method": "Our sums over the same harmonic r²SCAN+rVV10 modes and Allen–Feldman diffusivities of our DFT code, with the cells pooled. A participation ratio is 1 where all atoms share a mode's energy equally.", "known_error": "They weren't checked against measurements. In four cells of various glasses, VASP's wavenumbers agreed within about 5 cm⁻¹ (root mean square). So small a cell describes the lowest band poorly, and overstates a localised mode's participation ratio.", "columns": ["per cent of the modes", "their mean diffusivity in mm²/s", "per cent of the conductivity at 300 K", "their mean participation ratio at Γ", "per cent of the infrared intensity at Γ, by the Born charges of every cell"], "by_wavenumber_per_cm": {"0 to 100": [8.6, 0.6, 21.5, 0.25, 1.2], "100 to 200": [19.1, 0.417, 32.3, 0.34, 5.7], "200 to 300": [17.0, 0.285, 18.4, 0.38, 13.0], "300 to 400": [11.8, 0.204, 8.1, 0.3, 16.3], "400 to 500": [12.3, 0.228, 8.1, 0.28, 18.9], "500 to 600": [11.3, 0.227, 6.3, 0.25, 18.3], "600 to 700": [9.5, 0.21, 4.0, 0.2, 11.4], "700 to 800": [6.1, 0.096, 1.0, 0.1, 5.2], "800 to 900": [2.0, 0.04, 0.1, 0.04, 3.3], "900 to 1000": [1.3, 0.031, 0.0, 0.03, 3.0], "1000 to 1100": [0.7, 0.031, 0.0, 0.03, 2.9], "1100 to 1200": [0.2, 0.019, 0.0, 0.02, 0.9]}}, "dielectric_response": {"method": "Perturbation theory in r²SCAN+rVV10 by our DFT code, on a shifted 2×2×2 mesh, with the ions' part from the harmonic modes at Γ. One soft mode can dominate that part in a cell, so these are medians over every cell.", "known_error": "These weren't themselves checked against measurements. In 356 oxide cells both constants were a median 2% above those of a method in VASP, whose static constant erred by about 25% against measured oxides. That one was 1.6 to 1.8 times too high for five of nine films with much La or Zr, and only 0.4 to 0.6 of the four highest measured constants, those of Nb₂O₅, SrTa₂O₆, LaLuO₃ and a bismuth borate.", "electronic_dielectric_constant": 4.11, "static_dielectric_constant": 14.4, "mean_born_charges_e": {"In": 3.41, "O": -2.05, "Si": 3.42, "Sn": 4.11}}, "run_times": ["r²SCAN+rVV10 relaxation, perturbation theory with a field and Allen–Feldman sums in our DFT code, 6 runs (100 atoms): 613 to 908 s each on 16 vCPUs (AMD EPYC)."]}